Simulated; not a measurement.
{"formula": "La2Pt6Ge", "space_group": "C2/m", "property": "relaxed structure and formation energy", "method": {"name": "r²SCAN", "program": "our DFT code", "known_error": "On alloys and other crystals with few anions or none in our tests, it missed measured formation enthalpies by 0.05 eV per atom and volumes by 1.5% on average. Its competing phases and elements may have used any of our builds. Put on one zero, their energies agreed within 0.13 meV per atom in nine of ten, but about one magnetic run in fifty ended in another state."}, "notes": ["A learned potential took the relaxation's first steps, and DFT finished it. No distortion of lower symmetry was looked for, except any that an order of spins or orbitals brings, so the crystal may be unstable against one.", "The values with spin–orbit coupling rest on a further run, with no atom moved. All the others leave it out. In our tests on six compounds, our DFT code and VASP differed by 0.01 eV per atom on average in the coupling's effect on the formation energy.", "The hull is built from a list of measured and predicted phases of these elements, in the same method. Most of those were relaxed by a learned potential and then loosely by DFT, which in a few left the potential's cell as it was.", "In our tests the cohesive energies of 22 transition metals missed by 0.4 eV per atom on average, and a compound carries its elements' errors in proportion.", "The states at the Fermi level are averaged over about 0.1 eV.", "A label such as Pt1 counts that element's sites, in the structure's order.", "The formation energy is relative to double hcp La, fcc Pt and diamond Ge.", "Our list of phases has no other structure of this formula, so none was compared."], "structure": {"cell": {"a": 9.861, "b": 5.704, "c": 6.31, "beta": 103.96}, "sites": [["La", "4i", 0.3603, 0, 0.156], ["Pt", "4i", 0.1192, 0, 0.6922], ["Pt", "8j", 0.138, 0.2542, 0.313], ["Ge", "2a", 0, 0, 0]], "relaxed_in": "r²SCAN", "before_relaxation": {"source": "a calculated one from the Alexandria database", "space_group": "C2/m", "cell": {"a": 9.915, "b": 5.753, "c": 6.332, "beta": 103.8}, "sites": [["La", "4i", 0.3596, 0, 0.157], ["Pt", "4i", 0.12, 0, 0.6918], ["Pt", "8j", 0.1368, 0.2558, 0.313], ["Ge", "2a", 0, 0, 0]]}}, "values": {"formation_energy_eV_per_atom": -0.997, "energy_above_hull_meV_per_atom": 33, "cohesive_energy_eV_per_atom": 6.09, "band_gap_eV": 0.0, "states_at_fermi_level_per_eV_per_atom": 0.39, "unenhanced_sommerfeld_coefficient_mJ_per_K2_per_mol_of_atoms": 0.91, "density_g_per_cm3": 14.66, "volume_Å3_per_atom": 19.14, "magnetic_order": "none", "formation_energy_with_spin_orbit_eV_per_atom": -0.955, "band_gap_with_spin_orbit_eV": 0.0, "states_at_fermi_level_with_spin_orbit_per_eV_per_atom": 0.38, "dimensions_of_bonding": 3, "is_polar": false, "nearest_neighbours_Å": {"Pt–Ge": 2.5, "La–Pt": 2.99}, "neighbours": {"La": "11 Pt at 2.99 to 3.63 Å, 3 Ge (2 at 3.41 and 1 at 3.45 Å) and 3 La (1 at 3.75 and 2 at 3.83 Å)", "Pt1": "1 Ge at 2.50 Å, 7 Pt at 2.78 to 2.94 Å and 3 La (2 at 3.00 and 1 at 3.30 Å)", "Pt2": "1 Ge at 2.56 Å, 6 Pt at 2.78 to 2.91 Å and 4 La at 2.99 to 3.63 Å", "Ge": "6 Pt (2 at 2.50 and 4 at 2.56 Å) and 6 La (4 at 3.41 and 2 at 3.45 Å) [icosahedron]"}, "lowest_mixture_of_other_formulas": [{"formula": "LaPt3Ge", "space_group": "P4mm", "share_of_atoms": 0.409, "formation_energy_eV_per_atom": -1.016, "structure_is_by_analogy": true}, {"formula": "La2Pt8Ge", "space_group": "Amm2", "share_of_atoms": 0.322, "formation_energy_eV_per_atom": -0.949, "structure_is_from": "OQMD"}, {"formula": "La7Pt16", "space_group": "I-42m", "share_of_atoms": 0.269, "formation_energy_eV_per_atom": -1.148, "structure_is_by_analogy": true}], "energy_above_that_mixture_meV_per_atom": 33}, "notes_on_the_results": {"notes": ["No lower state came from starting with parallel spins."]}, "run_times": {"relaxation_and_ground_state": ["The learned potential PET-MAD, first guess at the structure, which DFT may not use (9 atoms): 9 s on 4 vCPUs (Intel Xeon).", "Our DFT code, r²SCAN single point, 4 runs (9 atoms): from 12 s (48 k-points, spin-polarised) to 24 s (180 k-points, spin-polarised, light settings) on 4 vCPUs (AMD EPYC), summing to 71 s.", "Our DFT code, r²SCAN single point (9 atoms, 540 k-points): 12 s on 16 vCPUs (AMD EPYC).", "Our DFT code, r²SCAN relaxation (9 atoms, 245 k-points, 7 steps): 15 s on 16 vCPUs (AMD EPYC).", "Our DFT code, r²SCAN single point with band energies (9 atoms, 288 k-points, bands at 375 k-points): 16 s on 16 vCPUs (AMD EPYC).", "Our DFT code, r²SCAN single point with density of states (9 atoms, 100 k-points, 800-point k-mesh for the density of states): 8 s on 16 vCPUs (AMD EPYC).", "Our DFT code, r²SCAN+SOC single point with density of states (9 atoms, 100 k-points, 800-point k-mesh for the density of states): 35 s on 16 vCPUs (AMD EPYC).", "Together these used 28 vCPU-minutes."]}}